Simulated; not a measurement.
{"step": "SiH2F2* → SiHF2* + H*", "face": "Ti₅Si₃(0001)", "about": "Part of a network of reactions for the thermal atomic layer deposition of Ti5Si3 on itself. The slab was cut from the crystal at rev-vdW-DF2's lattice (a = 7.444, c = 5.105 Å), and is 7.7 Å thick, with its lowest 53% of atoms held and Si and Ti outermost. In rev-vdW-DF2 it had the lowest surface energy of 13 endings of 3 low-index faces that aren't polar, each in its smallest cell, at chemical potentials midway between those of the film's equilibria with its two neighbouring solids. It's a magnet in rev-vdW-DF2, with up to 0.3 μB on an atom, and the learned potentials that proposed its structures take no spin. In rev-vdW-DF2's tests of this slab with Cl, CO and an adatom, a finer k-mesh than the energies' moved an energy of adsorption by up to 0.005 eV (0.2%), and more held layers by 0.08 eV (3.8%), where the percentages are of those energies' mean size. The moments lie in the slab's held underside, and the calculated crystal has none. They vary by a few μB a cell with the method and the k-mesh, at little cost in energy. r²SCAN+rVV10 would make the clean slab a stronger magnet, and 10 meV an atom lower than without spin, but that state isn't used.", "method": "Plane-wave PAW DFT in our DFT code. rev-vdW-DF2 made the structures and vibrations, from starts that learned potentials proposed, and r²SCAN+rVV10, optB88-vdW and RPBE are single points on those structures. optB88-vdW is close kin to rev-vdW-DF2, so their agreement shows little, and RPBE has no dispersion, so it binds large fragments too weakly. A star marks what is adsorbed. Each fragment is alone in its cell on a clean face, where a film that grows is crowded and rough. Energies are electronic, with no zero-point energy unless they say so. The slab is Ti54Si36, with its lowest 48 atoms held, in a cell of 1.44 nm² by 25 Å, with a dipole correction. Its k-mesh is 2×2 shifted for structures and 3×3 shifted for energies, which are extrapolated from a Gaussian smearing of 0.2 eV. Each energy had a search for lower electronic states. rev-vdW-DF2's also tested for a magnet, and the other methods have spin only where it found one. Wavenumbers are with the slab held still, so by the reduced mass the stretch of a bond to one of its atoms is too low, by up to about half where that atom is much the lighter. Reactants and products are each at their lowest found, and apart, from runs that aren't among those timed here. For a metal complex that any cycle doses, a whole silane, H2, O2, O3 and N2O, that is only among the forms in which it lands from the gas. Free molecules and solids were relaxed in rev-vdW-DF2 too, in cells and meshes of their own, and each method has one cutoff for them and the slab. Atoms count as bonded within 1.22 times the sum of their covalent radii plus 0.1 Å, and hollows of different stacking aren't told apart.", "search": "The learned potential PET-MAD began 18 scans and 40 guesses with the bonds half made, and refined the lowest, which it also tried at 24 other places. Another learned potential climbed from 32 copies of the lowest tops. DFT tried 2 of the lowest paths, and a lower one may exist. Moves between sites and conformers are taken to be faster than the step. One calculator jumped between all these structures, which is the likely cause of any warning on its trajectory's energy.", "known_errors": ["Against 15 barriers of small molecules on Ru, Rh, Ir and NiAl, derived from measurements (three are those of functionals that match molecular beams, one of them RPBE), the mean absolute error was 0.41 eV (46% of the mean size) in rev-vdW-DF2, 0.50 (55%) in r²SCAN+rVV10, 0.35 (39%) in optB88-vdW and 0.16 (18%) in RPBE. On average rev-vdW-DF2 put the 7 from the gas 0.56 eV (77%) too low, the 5 splittings on the surface 0.29 eV (31%) too low and the 3 recombinations 0.28 eV (22%) too high. In rev-vdW-DF2, 29 differences between them of over 0.2 eV (0.87 on average) were 58% off, and 86% had the right sign. So rev-vdW-DF2 missed our pass mark (0.2 eV and 25%, with differences under 50% off and 85% right in sign). RPBE met it. Trends between faces are barely tested. No measured case had a halogen, a precursor or a large ligand, or was on Mo or a silicide.", "A random 162 steps were searched again on PET-MAD alone, about three times as hard and from another seed. In rev-vdW-DF2 its top was over 0.1 eV lower (about 14% of a typical barrier) in 24, and that much higher in 11. Only 10 of the lower ones were converged saddles that lead to the products, and those were at most 0.5 eV lower.", "As a test of the program alone, VASP made r²SCAN+rVV10 single points on the same structures for 1099 steps of smaller fragments without spin. Its barriers differed from our DFT code's by a mean 0.004 eV (0.6% of their mean size), and by at most 0.03."], "outcome": "The top is a saddle that was converged on DFT's forces, with a negative curvature along its mode. DFT relaxations from its two sides gave the structures before and after it. Those could stop at 0.05 eV/Å, so either may be a shelf and no true minimum.", "top_above_the_reactants_eV": {"rev-vdW-DF2": 0.78, "r²SCAN+rVV10": 0.86, "optB88-vdW": 0.77, "RPBE": 0.88, "range": "0.11 eV, 13% of their mean size (0.09 eV without RPBE)"}, "top_above_the_free_molecule_eV": {"rev-vdW-DF2": -1.57, "r²SCAN+rVV10": -1.7, "optB88-vdW": -1.5, "RPBE": -0.67, "range": "1.03 eV, 76% of their mean size (0.20 eV without RPBE)", "signs": "agree"}, "reaction_energy_eV": {"rev-vdW-DF2": -0.86, "r²SCAN+rVV10": -0.87, "optB88-vdW": -0.85, "RPBE": -0.81, "range": "0.06 eV, 7% of their mean size (0.02 eV without RPBE)", "signs": "agree"}, "rates": {"about": "By transition-state theory, at kT/h over the highest in free energy of the top and the two sides, with no tunnelling, diffusion or count of equivalent paths. Where two fragments meet, a constant is per site, and is to be multiplied by both coverages. The adsorbate's atoms vibrate harmonically on a rigid slab, with imaginary modes and those under 50 cm⁻¹ raised to that, which understates the entropy of what is loosely bound.", "°C": [200, 300, 400], "forward": {"rev-vdW-DF2_zero_point_change_to_the_top_eV": -0.08, "rev-vdW-DF2_prefactor_over_the_top_at_300_°C_per_s": "1.7e+13", "log10_rate_constant_per_s": {"rev-vdW-DF2": [5.6, 7.0, 8.0], "r²SCAN+rVV10": [4.8, 6.3, 7.4], "optB88-vdW": [5.8, 7.2, 8.2], "RPBE": [4.6, 6.2, 7.3], "range": [1.2, 1.0, 0.9], "range_without_RPBE": [1.0, 0.9, 0.8]}}, "backward": {"rev-vdW-DF2_zero_point_change_to_the_top_eV": -0.05, "rev-vdW-DF2_prefactor_over_the_top_at_300_°C_per_s": "8.3e+12", "log10_rate_constant_per_s": {"rev-vdW-DF2": [-4.1, -1.1, 1.1], "r²SCAN+rVV10": [-5.1, -1.9, 0.4], "optB88-vdW": [-3.8, -0.9, 1.3], "RPBE": [-4.6, -1.5, 0.7], "range": [1.3, 1.0, 0.9], "range_without_RPBE": [1.3, 1.0, 0.9]}}, "from_the_gas": {"about": "Of an ideal gas that is trapped at every collision, and then either leaves or takes this step, on 15 sites a nm².", "collisions_per_site_and_s_at_10_Pa": [9800.0, 8900.0, 8200.0], "log10_chance_per_collision": {"rev-vdW-DF2": [0.0, 0.0, 0.0], "r²SCAN+rVV10": [0.0, 0.0, 0.0], "optB88-vdW": [0.0, 0.0, 0.0], "RPBE": [0.0, 0.0, 0.0], "range": [0.0, 0.0, 0.0], "range_without_RPBE": [0.0, 0.0, 0.0]}}}, "in_rev-vdW-DF2": {"apart": {"SiH2F2*": "F to 1 Ti; Si to 3 Ti; H to 1 Ti (×2)", "SiHF2*": "Si to 3 Ti; H to 1 Ti; F to 1 Ti", "H*": "H to 3 Ti"}, "along_the_path": {"before": {"eV_against_the_top_on_the_structures_mesh": -0.36, "parting_Si2–H3_Å": 1.69, "bonded": "F to 1 Ti (×2); Si to 3 Ti; H to 1 Ti"}, "top": {"eV_against_the_top_on_the_structures_mesh": 0.0, "parting_Si2–H3_Å": 2.73, "bonded": "F to 1 Ti (×2); Si to 3 Ti; H to 1 Si and 1 Ti"}, "after": {"eV_against_the_top_on_the_structures_mesh": -0.2, "parting_Si2–H3_Å": 3.35, "bonded": "F to 1 Ti (×2); Si to 3 Ti; H to 1 Si and 2 Ti"}}, "at_the_top": {"bonds_to_the_slab_Å": {"F1–Ti(s)": [2.21], "Si2–Ti(s)": [2.61, 2.68, 2.75], "H3–Si(s)": [1.65], "H3–Ti(s)": [1.91], "F5–Ti(s)": [2.22]}, "own_bonds_Å": {"F1–Si2": 1.7, "Si2–H4": 1.5, "Si2–F5": 1.7}, "bader_charge_e": -1.36, "bader_charges_e": {"F1": -0.86, "Si2": 1.57, "H3": -0.59, "H4": -0.62, "F5": -0.86}, "work_function_eV": {"clean": 4.54, "with_it": 4.6}, "d_band_centre_of_the_bonded_atoms_when_clean_eV": 0.95, "moment_of_the_cell_μB": {"clean": 2.07, "with_it": 2.82}, "largest_move_of_a_slab_atom_Å": 0.16, "wavenumbers_cm-1": "383i 117 122 160 181 222 228 265 607 645 735 755 1017 1287 2121", "structure_Å": "F1 0.00 0.00 2.11; Si2 0.30 1.65 1.80; H3 1.38 3.98 0.90; H4 1.01 2.03 3.06; F5 -1.24 2.32 2.10; Ti(s) 0.20 -0.26 -0.08; Ti(s) -1.47 2.55 -0.10; Ti(s) 1.70 2.49 -0.24; Si(s) 0.18 4.55 -0.09"}}, "doubts": ["Some of these results are doubtful; see the notes after them."], "notes_on_the_results": {"doubts": ["SiH2F2* has no spin in r²SCAN+rVV10, which would make the slab a stronger magnet. Its energy includes rev-vdW-DF2's change with spin less the clean slab's, of -0.02 eV.", "SiH2F2* had the program's warning on its electronic state: unconfirmed state.", "SiHF2* has no spin in r²SCAN+rVV10, which would make the slab a stronger magnet. Its energy includes rev-vdW-DF2's change with spin less the clean slab's, of -0.02 eV.", "SiHF2* had the program's warning on its electronic state: unconfirmed state.", "H* has no spin in r²SCAN+rVV10, which would make the slab a stronger magnet. Its energy includes rev-vdW-DF2's change with spin less the clean slab's, of -0.03 eV.", "H* had the program's warning on its electronic state: changed order, unconfirmed state.", "The top has no spin in r²SCAN+rVV10, which would make the slab a stronger magnet. Its energy includes rev-vdW-DF2's change with spin less the clean slab's, of -0.02 eV.", "The top had the program's warning on its electronic state: unconfirmed state."]}, "run_times": ["a search for a fragment's poses with the learned potential PET-MAD (95 atoms): 1,275 s on 16 vCPUs (Intel Xeon).", "a search for a step's saddles with the learned potential PET-MAD (95 atoms): 815 s on 16 vCPUs (AMD EPYC).", "rev-vdW-DF2 search for a saddle and its ends in our DFT code, with the learned potential PET-MAD choosing the steps (95 atoms): 3,847 s on 16 vCPUs (Intel Xeon).", "rev-vdW-DF2 relaxation of a slab in our DFT code (90 atoms): 360 s on 16 vCPUs (AMD EPYC).", "rev-vdW-DF2 single point on a slab in our DFT code, with a search for lower electronic states, 5 runs (90 to 95 atoms): 38 to 9,352 s each on 16 vCPUs (AMD EPYC, Intel Xeon).", "r²SCAN+rVV10 single point on a slab in our DFT code, with a search for lower electronic states, 2 runs (90 to 95 atoms): 201 to 334 s each on 16 vCPUs (AMD EPYC, Intel Xeon).", "optB88-vdW single point on a slab in our DFT code, with a search for lower electronic states, 2 runs (90 to 95 atoms): 889 to 922 s each on 16 vCPUs (AMD EPYC).", "RPBE single point on a slab in our DFT code, with a search for lower electronic states, 2 runs (90 to 95 atoms): 1,175 to 3,084 s each on 16 vCPUs (AMD EPYC, Intel Xeon).", "searches for saddles and their ends with a learned potential, and not DFT (95 atoms): 26 s on one shared H100.", "rev-vdW-DF2 force constants of an adsorbate by finite differences in our DFT code (95 atoms): 954 s on 16 vCPUs (AMD EPYC)."]}